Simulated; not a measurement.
{"formula": "HgC12N6H8Cl2", "space_group": "P-1", "property": "effective masses", "method": {"name": "r²SCAN+rVV10 without spin–orbit coupling or phonons, as the bare bands' conductivity masses, averaged over each edge's carriers at 300 K", "program": "The DFT code and BoltzTraP2 26.3.1"}, "notes": ["A carrier's mass is the harmonic mean over directions.", "The distance to the next band is the least at one k-point, among the states within 0.1 eV of the edge.", "Spin–orbit coupling on its heavy atoms can change the masses markedly.", "Values are capped at 50 mₑ. A heavier mass is only rough, and the interpolation's noise can make it far too light.", "Coordinates of k are in the reciprocal axes of the conventional cell.", "The remaining notes are on the crystal's structure and ground state.", "The gap in r²SCAN+rVV10 is typically 20 to 30% too narrow, by our tests."], "caution": "Some of these results are doubtful; see the notes after them.", "values": {"electron_mass_mₑ": 3.2, "electron_masses_by_direction_mₑ": {"at 8° from a": 1.6, "at 9° from c": 4.0, "at 8° from the normal to the ac plane": 23}, "electron_density_of_states_mass_mₑ": 5.3, "effective_density_of_conduction_states_at_300_K_per_cm3": 3e+20, "conduction_bottom_at": "zone-boundary point k = (0.5, 0, 0)", "distance_to_the_next_conduction_band_eV": 0.4, "hole_mass_mₑ": 2.1, "hole_masses_by_direction_mₑ": {"at 3° from [011]": 0.82, "at 5° from [01−1]": 5.8, "at 5° from the normal to the bc plane": "over 50"}, "hole_density_of_states_mass_mₑ": 3.9, "effective_density_of_valence_states_at_300_K_per_cm3": 1.9e+20, "valence_top_at": "zone-boundary point k = (0.5, 0, 0)", "distance_to_the_next_valence_band_eV": 0.28}, "structure": {"cell": {"a": 7.257, "b": 7.483, "c": 7.353, "alpha": 114.6, "beta": 93.12, "gamma": 109.71}, "sites": [["Hg", "1a", 0, 0, 0], ["C", "2i", 0.1537, 0.5106, 0.4182], ["C", "2i", 0.3265, 0.2845, 0.662], ["C", "2i", 0.3267, 0.4756, 0.8087], ["C", "2i", 0.334, 0.5222, 0.3335], ["C", "2i", 0.5013, 0.6604, 0.8792], ["C", "2i", 0.5017, 0.7152, 0.4123], ["N", "2i", 0.0045, 0.3179, 0.3567], ["N", "2i", 0.1513, 0.6938, 0.5614], ["N", "2i", 0.3323, 0.3383, 0.1882], ["H", "2i", 0.1957, 0.4827, 0.8704], ["H", "2i", 0.1938, 0.1368, 0.6032], ["H", "2i", 0.4987, 0.8592, 0.5325], ["H", "2i", 0.507, 0.8125, 0.9953], ["Cl", "2i", 0.1409, 0.8312, 0.1526]], "relaxed_in": "r²SCAN+rVV10", "starting_structure": "a measured one from the Crystallography Open Database"}, "ground_state": {"method": "r²SCAN+rVV10", "program": "dft", "energy_above_hull_meV_per_atom": 347, "magnetic_order": "none"}, "notes_on_the_results": {"notes": ["Holes, whose edge lies at the zone-boundary point k = (0.5, 0, 0): 0.82 mₑ at 3° from [011], 5.76 at 5° from [01−1] and 70 at 5° from the normal to the bc plane, with a harmonic mean of 2.13. Their density-of-states mass, with all bands and valleys, is 3.90 mₑ. At the edge's own wavevector, the next band lies 0.49 eV lower. Among the states within 0.1 eV of the edge, that vertical distance falls to about 0.28 eV.", "The gap of these bands, 1.35 eV, is well under HSE06's with spin–orbit coupling, 2.53, so their edges may be other states than the real ones, or have other shapes.", "The remaining notes are on the crystal's structure and ground state.", "Its volume ends 7% smaller and its cell's c ends 6% shorter than in the measured structure from which it began. The calculation leaves out thermal and zero-point expansion."], "on_the_method": {"known_error": "We have no test on bands as narrow as its electrons', whose masses depend strongly on the functional, and whose real carriers often hop as small polarons."}}, "run_times": {"this_property": ["r²SCAN+rVV10 single point with band energies, 6 runs (29 atoms, 36 k-points): from 6 s (bands at 1 k-point) to 19 s (bands at 303 k-points) on 16 vCPUs (AMD EPYC), summing to 85 s.", "BoltzTraP2, band interpolation and Boltzmann transport (29 atoms, 4 bands, 624 irreducible k-points): 9 s on 4 vCPUs (AMD EPYC).", "Together these used 23 vCPU-minutes."]}}